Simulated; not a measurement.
{"formula": "Sc2Co2In", "space_group": "Immm", "property": "altermagnetism and spin splitting", "method": {"name": "r²SCAN", "program": "dft", "known_error": "Its classing of a given order agreed with a second analysis for all 137 antiferromagnets in our tests, so it is as sure as the calculated order and structure."}, "notes": ["The remaining notes are on the crystal's structure and ground state.", "r²SCAN puts the magnetic metals Cr, Fe and Co too low in energy beside many of their compounds, so one that has been made can seem unstable, most of all where that element is among its competing phases.", "r²SCAN can give a metal moments that are too large, or that the real one lacks, and can choose the wrong order."], "caution": "The crystal's structure or ground state is in some doubt; see the notes after the results.", "values": {"is_altermagnet": false, "largest_spin_moment_within_a_sphere_μB": 1.04}, "structure": {"cell": {"a": 4.279, "b": 5.349, "c": 7.482}, "sites": [["Sc", "4i", 0, 0, 0.2929], ["Co", "4g", 0, 0.2934, 0], ["In", "2b", 0, 0.5, 0.5]], "relaxed_in": "r²SCAN", "starting_structure": "a calculated one from the Alexandria database"}, "ground_state": {"method": "r²SCAN", "program": "dft", "energy_above_hull_meV_per_atom": 106, "magnetic_order": "antiferromagnetic"}, "notes_on_the_results": {"notes": ["In the calculated order, spins are parallel out to 4.28 Å, and opposed in all of the Co–Co pairs at 4.33 Å and in none at 4.82 Å. The real crystal's pattern can be another.", "It isn't an altermagnet, since a translation takes one spin's atoms to the other's, which makes the two spins' bands the same at every k-point. None of the orders that were searched is one.", "The remaining notes are on the crystal's structure and ground state.", "Another structure of this formula, one built by analogy with a form of Sc₂Ni₂In, in space group P4/mbm, lies 9 meV per atom below the crystal."]}}